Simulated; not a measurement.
{"formula": "BaAu2O2", "space_group": "I4_1/amd", "property": "orbital make-up of the electronic states", "method": {"name": "r²SCAN, with Löwdin's projections of the states", "program": "our DFT code", "known_error": "In our tests on 61 crystals, our DFT code and VASP agreed within 0.05 eV on a centre and 1 point on a share nine times in ten, but another choice of orbitals often changes a share by 10 to 60% of itself, and typically moves a centre by 0.1 eV, or by 0.3 for an early metal's d and 0.7 for a metal's p."}, "notes": ["Our DFT code projects the states on free atoms' orbitals, made orthogonal by Löwdin's method, and our own script averages over energy, so counts and shares are approximate.", "A shell's centre is the mean energy of the middle 80% of its filled states, over all its element's atoms, and its marks are the means around their 10% and 90% points. Its count includes its share of the bonds, so a formally empty shell has one too.", "What a shell has below the lowest energy that is counted, as in the 2s bands of N, O and F, is left out, so its count can be short.", "Energies are from the valence-band top, and states are counted down to −12 eV, or −17 for Ba 5p. A shell may have gaps between its marks, so its centre is a mean and needn't be a level. Weight in a distant band can pull a mark far out, and the centre too.", "The shares of the highest filled and the lowest empty state are means over any states that are degenerate with them. Those within 0.3 eV can differ, since a flatter band nearby can outweigh that state.", "The rest of the states lies in shells that aren't named, such as most elements' outer s, or in no orbital, as between the atoms. Most metals' empty p shells aren't projected on, so their neighbours' counts and shares take in part of that weight.", "The empty d shell of Ba is projected on for the shares, and not for the counts.", "The d shell of Ba is wide enough to take in part of the neighbours' states, so its weight in the filled states can be too high.", "These states are calculated without spin–orbit coupling, which would split Au 5d and Ba 5p.", "The remaining notes are on the crystal's structure and ground state.", "In our tests on compounds of Rh, Ir, Pd, Pt or Au with oxygen or a halogen, the gap in r²SCAN was typically 30 to 50% narrower than HSE06's, which may itself be too wide.", "With spin–orbit coupling a gap in r²SCAN is usually too narrow, so it needn't be nearer the real one than the gap without."], "values": {"filled_shells": {"Ba 5p": {"electrons_per_atom": 5.9, "centre_eV": -12.4, "lower_mark_eV": -12.7, "upper_mark_eV": -11.7}, "Au 5d": {"electrons_per_atom": 9.4, "centre_eV": -3.09, "lower_mark_eV": -5.3, "upper_mark_eV": -1.1}, "O 2p": {"electrons_per_atom": 5.1, "centre_eV": -3.61, "lower_mark_eV": -6.2, "upper_mark_eV": -1.0}}, "shares_within_0.3_eV_of_the_valence_band_top_percent": {"Au 5d": 58, "O 2p": 18, "Ba 5d": 4, "the rest": 21}, "shares_within_0.3_eV_of_the_conduction_band_bottom_percent": {"Ba 5d": 88, "O 2p": 2, "Au 5d": 2, "the rest": 9}, "shares_of_the_highest_filled_state_percent": {"Au 5d": 57, "O 2p": 22, "Ba 5d": 2, "the rest": 19}, "shares_of_the_lowest_empty_state_percent": {"Ba 5d": 94, "the rest": 6}}, "structure": {"origin_choice": 2, "cell": {"a": 6.006, "c": 10.615}, "sites": [["Ba", "4a", 0, 0.75, 0.125], ["Au", "8d", 0, 0, 0.5], ["O", "8e", 0, 0.25, 0.121]], "relaxed_in": "r²SCAN", "starting_structure": "a calculated one from the Open Quantum Materials Database"}, "ground_state": {"method": "r²SCAN", "program": "our DFT code", "energy_above_hull_meV_per_atom": 77, "magnetic_order": "none"}, "repeats": [{"of": "the analysis of the shells", "report": ["Our own script projected VASP's r²SCAN states of our DFT code's structure on free atoms' orbitals, made orthogonal by Löwdin's method, so counts and shares are approximate.", "Filled states per atom, of the shells that this analysis covers, with their centre, and in brackets their mean energies around the 10% and the 90% mark: Ba 5p, 5.9 electrons at −12.37 eV (−12.64 to −11.68); Au 5d, 9.4 electrons at −3.10 eV (−5.32 to −1.11); O 2p, 5.1 electrons at −3.57 eV (−6.14 to −0.95).", "Energies are from the valence-band top, and states are counted down to −12 eV, or −17 for Ba 5p. A shell may have gaps between its marks, and a little weight in a distant band can pull either one far out.", "The highest energy at which Ba 5p holds most of the states is −11.95 eV, and the next band begins 5.35 eV above that."]}, {"of": "the analysis of the band edges", "report": ["Our own script projected VASP's r²SCAN states of our DFT code's structure on free atoms' orbitals, made orthogonal by Löwdin's method, so counts and shares are approximate.", "States within 0.3 eV of the valence-band top: 57% Au 5d, 18% O 2p, 4% Ba 5d and 20% in other orbitals. The highest filled state itself is 57% Au 5d, 23% O 2p, 2% Ba 5d and 19% in other orbitals. The d shell of Ba is wide enough to take in part of its neighbours' states, so its share can be too high.", "States within 0.3 eV of the conduction-band bottom: 87% Ba 5d, 2% Au 5d, 2% O 2p and 9% in other orbitals. The lowest empty state itself is 94% Ba 5d and 6% in other orbitals.", "The analysis covers only Ba 5d, Au 5d and O 2p, so any other shell, such as the s of Ba and Au, counts among the other orbitals, however large its part."]}], "notes_on_the_results": {"notes": ["The highest energy at which Ba 5p holds most of the states is −11.99 eV, and the next band begins 5.35 eV above that.", "The remaining notes are on the crystal's structure and ground state.", "The crystal's relaxation began in space group C2/c with 10 atoms in the primitive cell, and ended within 0.03 Å of the higher symmetry of space group I4_1/amd."]}, "run_times": {"this_property": ["Our DFT code, r²SCAN single point with density of states, 2 runs (10 atoms, 5×5×5 k-mesh, 11×11×11 k-mesh for the density of states): 25 to 26 s each on 16 vCPUs (AMD EPYC).", "Of these, the runs added for the analysis of the shells (methods run: r²SCAN) used 6.7 vCPU-minutes.", "Of these, the runs added for the analysis of the band edges (methods run: r²SCAN) used 6.9 vCPU-minutes.", "A calculation may also rest on runs that weren't added for it."]}}